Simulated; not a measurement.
{"formula": "Ca3TeS2", "space_group": "P-3m1", "property": "dielectric response", "method": {"name": "r²SCAN perturbation theory for the field, and r²SCAN+rVV10 finite displacements for the vibrations, at 0 K", "program": "dft", "known_error": "In our tests against measurements, in r²SCAN, electronic permittivities of main-group and closed-shell compounds were typically 4% too high (65 crystals), and static ones under 20 were 4% off (85, mostly measured at room temperature)."}, "notes": ["The indices and the reflectance, at normal incidence, hold well below the gap and above the vibrations, and the polarisability is by Clausius and Mossotti's relation. A single permittivity is a mean over directions, and the single index and the reflectance follow from the mean electronic permittivity. The principal indices are listed lowest first, and the birefringence is their spread.", "Tensors have x along a and y in the plane of a and b, and a Born tensor is that of the atom at its site's listed position, with a row for each direction of the field. An element's sites are numbered in the structure's order.", "The listed frequencies are harmonic, at Γ and transverse, with each degenerate set given once. Stability away from Γ wasn't calculated.", "The values leave out spin–orbit coupling.", "The remaining notes are on the crystal's structure and ground state.", "The gap in r²SCAN+rVV10 is typically 20 to 30% too narrow, by our tests.", "With spin–orbit coupling a gap in r²SCAN+rVV10 is usually too narrow, so it needn't be nearer the real one than the gap without."], "structure": {"cell": {"a": 4.16, "c": 10.266}, "sites": [["Ca", "1a", 0, 0, 0], ["Ca", "2d", "1/3", "2/3", 0.3102], ["Te", "1b", 0, 0, 0.5], ["S", "2d", "1/3", "2/3", 0.8445]], "relaxed_in": "r²SCAN+rVV10", "starting_structure": "a calculated one from the Open Quantum Materials Database"}, "values": {"static_permittivity": 11.2, "electronic_permittivity": 5.21, "ionic_permittivity": 6.03, "refractive_index": 2.28, "principal_refractive_indices": [2.257, 2.296, 2.296], "birefringence": 0.038, "reflectance_below_the_gap": 0.153, "electronic_polarisability_Å3_per_formula_unit": 21.5, "static_permittivity_tensor": [[11.3, 0, 0], [0, 11.3, 0], [0, 0, 11.2]], "electronic_permittivity_tensor": [[5.27, 0, 0], [0, 5.27, 0], [0, 0, 5.1]], "born_charges_e": [{"site": "Ca1", "mean": 2.44, "tensor": [[2.39, 0, 0], [0, 2.39, 0], [0, 0, 2.54]]}, {"site": "Ca2", "mean": 2.3}, {"site": "Te", "mean": -2.14, "tensor": [[-2.15, 0, 0], [0, -2.15, 0], [0, 0, -2.12]]}, {"site": "S", "mean": -2.45, "tensor": [[-2.42, 0, 0], [0, -2.42, 0], [0, 0, -2.51]]}], "infrared_active_frequencies_cm-1": [98, 140, 168, 212, 212, 274], "permittivity_that_each_adds": [0.11, 0.13, 0.26, 1.8, 3.63, 0.1], "other_optical_frequencies_cm-1": [127, 189, 206, 298], "highest_polar_longitudinal_frequency_cm-1": 321}, "ground_state": {"method": "r²SCAN+rVV10", "program": "dft", "energy_above_hull_meV_per_atom": 46, "magnetic_order": "none"}, "notes_on_the_results": {"notes": ["Of the 6.03 that the ions add to the mean permittivity, 3.63 comes from the vibration at 212 cm⁻¹ (kinetic energy 57% S and 43% Ca) and 1.80 from that at 212 cm⁻¹ (52% Ca and 45% S). The lowest vibration that adds 0.1 or more is at 98 cm⁻¹ (44% Te, 35% Ca and 21% S), and adds 0.11. The polar vibrations' mean frequency, weighted by what each adds and taken over inverse squares, is 201 cm⁻¹.", "The lowest optical vibration's kinetic energy is 44% Te, 35% Ca and 21% S, and the highest one's 52% S and 48% Ca.", "The structure's symmetry forbids piezoelectricity."]}, "run_times": {"this_property": ["r²SCAN+rVV10 finite-difference Γ-point phonons with their ground state (6 atoms, 144 k-points): 23 s on 16 vCPUs (Intel Xeon).", "r²SCAN DFPT permittivity and Born charges with their ground state (6 atoms, 144 k-points, further k-points of its own for the field's response): 16 s on 16 vCPUs (AMD EPYC).", "Together these used 10 vCPU-minutes."]}}